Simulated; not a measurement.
{"formula": "Ba2GaSe4", "space_group": "P2_1/c", "property": "an insulator's band gap by Slater's half-occupation idea, a semilocal stand-in for GW", "method": {"name": "the DFT-1/2 method, starting from the crystal as relaxed in r²SCAN+rVV10", "program": "VASP 6.6.1; Quantum ESPRESSO 7.5 for the free atoms' tabulated potentials", "run_in": "PBEsol-1/2", "in_general": "Ferreira, Marques and Teles's method (2008) adds to PBEsol the change in an atom's potential on losing half an electron, cut off to give the widest gap. It is self-consistent, without spin–orbit coupling. Against Tran and Blaha's measured gaps (2017), ours average 0.3 eV too wide for 32 semiconductors (at worst 1.0), and too narrow for five wide-gap oxides (0.5), seven wide-gap halides (1.0), and copper(I) oxide and halides (0.9). Quantum ESPRESSO's atomic code gives that change in the potential, and VASP the levels. Our own scripts trim the change, add it to the PAW data, choose the shells and radii, and find the band edges.", "caveats": ["Its base functional and its rule for d shells were kept here partly because the alternatives overshot measured gaps further, and this crystal may have been among those compared."]}, "caution": "Some of these results are doubtful; see the notes after them.", "structure": {"cell": {"a": 13.229, "b": 6.438, "c": 20.62, "beta": 104.36}, "sites": [["Ba", "4e", 0.0264, 0.2316, 0.1873], ["Ba", "4e", 0.1188, 0.2373, 0.4621], ["Ba", "4e", 0.3534, 0.7437, 0.451], ["Ba", "4e", 0.3929, 0.2353, 0.2839], ["Ga", "4e", 0.1964, 0.6826, 0.6], ["Ga", "4e", 0.3858, 0.1767, 0.5982], ["Se", "4e", 0.0809, 0.7264, 0.1653], ["Se", "4e", 0.1092, 0.7355, 0.4823], ["Se", "4e", 0.1868, 0.049, 0.3255], ["Se", "4e", 0.1879, 0.0795, 0.8248], ["Se", "4e", 0.2289, 0.1893, 0.1261], ["Se", "4e", 0.3727, 0.6953, 0.1161], ["Se", "4e", 0.3844, 0.2461, 0.4852], ["Se", "4e", 0.4571, 0.7354, 0.3214]], "relaxed_in": "r²SCAN+rVV10", "starting_structure": "a calculated one from the Materials Project"}, "values": {"band_gap_in_PBEsol-1/2_in_eV": 1.44, "excess_of_the_least_direct_gap_over_the_band_gap_in_PBEsol-1/2_in_eV": 0}, "notes_on_the_results": {"notes": ["Band gap in PBEsol-1/2, by VASP, on the structure that r²SCAN+rVV10 gave: 1.44 eV, direct, at the zone-boundary point k = (0, 0.5, 0). Here k is in the reciprocal axes of the conventional cell.", "In plain PBEsol, the valence top's projection on the atoms' orbitals is 93% Se p. Half an electron was taken from Se 4p.", "The radius was scanned on a coarser k-mesh, where plain PBEsol gives a gap of 1.00 eV. With Se 4p's potential cut off at 1.66, 1.94 and 2.27 Å, the gap is 1.41, 1.43 and 1.24 eV, so 1.82 Å was taken, at the peak of a curve through those.", "With the correction, the projection is 96% Se p at the valence top, and 81% Se p at the conduction bottom. Both edges have much Se p in them. The correction lowers all of a shell's orbitals alike, so the method is unreliable for such a gap.", "Band gap in r²SCAN+rVV10 itself, by our DFT code in the ground state: 1.29 eV, direct, at the zone-boundary point k = (0, 0.5, 0)."], "on_the_method": {"caveats": ["With the correction, the projection is 96% Se p at the valence top, and 81% Se p at the conduction bottom. Both edges have much Se p in them. The correction lowers all of a shell's orbitals alike, so the method is unreliable for such a gap."]}}, "run_times": {"this_calculation": ["VASP, PBEsol-1/2 ground state and band-edge search, with the coarser runs that choose the correction (56 atoms, 8 k-points): 64 min on 60 vCPUs (Intel Xeon)."]}}